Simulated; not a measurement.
{"formula": "Na3Hg2F8", "space_group": "C2/m", "property": "relaxed structure and formation energy", "method": {"name": "r²SCAN", "program": "dft", "known_error": "On oxides and halides in our tests, it missed measured formation enthalpies by 0.07 eV per atom and volumes by 1% on average. Its competing phases and elements may have used any of our builds. Put on one zero, their energies agreed within 0.13 meV per atom in nine of ten, but about one magnetic run in fifty ended in another state."}, "notes": ["A learned potential took the relaxation's first steps, and DFT finished it. No distortion of lower symmetry was looked for, except any that an order of spins or orbitals brings, so the crystal may be unstable against one.", "The values with spin–orbit coupling rest on a further run, with no atom moved and the spins started along c. All the others leave it out.", "The hull is built from a list of measured and predicted phases of these elements, in the same method. Most of those were relaxed by a learned potential and then loosely by DFT, which in a few left the potential's cell as it was.", "The states at the Fermi level are averaged over about 0.1 eV.", "A label such as Na1 counts that element's sites, in the structure's order.", "The formation energy is relative to bcc Na, solid Hg and F₂ molecules.", "Our list of phases has no other structure of this formula, so none was compared.", "Without a U, r²SCAN can turn an insulating oxide or halide with moments into a metal.", "r²SCAN can give a metal moments that are too large, or that the real one lacks, and can choose the wrong order."], "caution": "Some of these results are doubtful; see the notes after them.", "structure": {"cell": {"a": 9.714, "b": 7.101, "c": 5.413, "beta": 94.02}, "sites": [["Na", "2a", 0, 0, 0], ["Na", "4h", 0, 0.2426, 0.5], ["Hg", "4i", 0.3072, 0, 0.9383], ["F", "4i", 0.1283, 0, 0.6791], ["F", "4i", 0.4525, 0, 0.2542], ["F", "8j", 0.1511, 0.2064, 0.1716]], "relaxed_in": "r²SCAN", "before_relaxation": {"source": "a calculated one from the Alexandria database", "space_group": "C2/m", "cell": {"a": 9.964, "b": 7.208, "c": 5.562, "beta": 94.8}, "sites": [["Na", "2a", 0, 0, 0], ["Na", "4h", 0, 0.2441, 0.5], ["Hg", "4i", 0.3065, 0, 0.9389], ["F", "4i", 0.1254, 0, 0.6824], ["F", "4i", 0.4527, 0, 0.2534], ["F", "8j", 0.1522, 0.2073, 0.1726]]}}, "values": {"formation_energy_eV_per_atom": -2.111, "energy_above_hull_meV_per_atom": 50, "cohesive_energy_eV_per_atom": 2.97, "band_gap_eV": 0.0, "states_at_fermi_level_per_eV_per_atom": 0.41, "unenhanced_sommerfeld_coefficient_mJ_per_K2_per_mol_of_atoms": 0.97, "density_g_per_cm3": 5.55, "volume_Å3_per_atom": 14.33, "magnetic_order": "ferromagnetic", "kind_of_order_is_decided_in_this_method": false, "net_moment_μB_per_formula_unit": 1.0, "formation_energy_with_spin_orbit_eV_per_atom": -2.11, "band_gap_with_spin_orbit_eV": 0.0, "states_at_fermi_level_with_spin_orbit_per_eV_per_atom": 0.43, "dimensions_of_bonding": 3, "is_polar": false, "nearest_neighbours_Å": {"Hg–F": 2.14, "Na–F": 2.21}, "neighbours": {"Na1": "6 F (2 at 2.21 and 4 at 2.23 Å) [NaF₆ octahedron, angles 82 to 98°]", "Na2": "6 F (2 at 2.29, 2 at 2.30 and 2 at 2.40 Å)", "Hg": "7 F (4 at 2.14 to 2.21 and 3 at 2.51 to 2.62 Å)", "F1": "1 Hg at 2.16 Å and 3 Na (1 at 2.21 and 2 at 2.30 Å)", "F2": "2 Hg at 2.14 and 2.62 Å and 2 Na at 2.29 Å", "F3": "2 Hg at 2.21 and 2.51 Å and 2 Na at 2.23 and 2.40 Å"}, "shortest_distances_of_other_pairs_Å": {"Na–Hg": 3.03, "Na–Na": 3.21, "Hg–Hg": 3.76}, "lowest_mixture_of_other_formulas": [{"formula": "NaHgF4", "space_group": "I4/mcm", "share_of_atoms": 0.462, "formation_energy_eV_per_atom": -1.907, "structure_is_by_analogy": true}, {"formula": "NaF", "space_group": "Fm-3m", "share_of_atoms": 0.308, "formation_energy_eV_per_atom": -2.951, "structure_is_from": "the Materials Project"}, {"formula": "HgF2", "space_group": "Fm-3m", "share_of_atoms": 0.231, "formation_energy_eV_per_atom": -1.614, "structure_is_from": "the Materials Project"}], "energy_above_that_mixture_meV_per_atom": 50}, "notes_on_the_results": {"notes": ["Through its 6 F, Na1 shares faces with 2 Hg, edges with 4 Na, and corners with 4 Hg. Through its 6 F, Na2 shares edges with 4 Na and 2 Hg, and corners with 6 Hg. Through its 7 F, Hg shares a face with 1 Na, edges with 2 Na and 3 Hg, and corners with 8 Na.", "The relaxed crystal is itself among the listed phases, one from Alexandria.", "The magnetic order is undecided, since the lowest states are too close to rank with confidence."]}, "run_times": {"relaxation_and_ground_state": ["The learned potential PET-MAD, first guess at the structure, which DFT may not use (13 atoms): 11 s on 4 vCPUs (Intel Xeon).", "r²SCAN single point, 5 runs (13 atoms): from 11 s (96 k-points, light settings) to 32 s (96 k-points, spin-polarised, light settings) on 4 vCPUs (Intel Xeon), summing to 94 s.", "r²SCAN single point, 15 runs (spin-polarised): from 5 s (26 atoms, 48 k-points, light settings) to 53 s (26 atoms, 240 k-points) on 16 vCPUs, summing to 3.6 min.", "r²SCAN relaxation (13 atoms, 216 k-points, spin-polarised, 5 steps): 18 s on 16 vCPUs (Intel Xeon).", "r²SCAN single point with band energies, 2 runs (13 atoms, 480 k-points, spin-polarised): 10 s (bands at 32 k-points) and 41 s (bands at 316 k-points) on 16 vCPUs.", "r²SCAN single point with density of states (13 atoms, 105 k-points, 840-point k-mesh for the density of states, spin-polarised): 23 s on 16 vCPUs (Intel Xeon).", "r²SCAN+SOC single point with density of states (13 atoms, 105 k-points, 840-point k-mesh for the density of states): 86 s on 16 vCPUs (Intel Xeon).", "Together these used 1.9 vCPU-hours."]}}